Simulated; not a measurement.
{"formula": "BaSi(AsO4)2", "space_group": "C2/m", "property": "band gap", "method": {"name": "HSE06, without phonons or spin–orbit coupling, but for the values that name the coupling", "program": "dft", "known_error": "In our tests on crystals other than halides to which it gave 4 to 6 eV, HSE06 missed 14 measured band gaps by 0.4 eV on average, nearly always too narrow, and 28 edges of absorption by as much, either way."}, "notes": ["Coordinates of k are in the reciprocal axes of the conventional cell."], "structure": {"cell": {"a": 8.02, "b": 5.197, "c": 7.739, "beta": 94.76}, "sites": [["Ba", "2a", 0, 0, 0], ["Si", "2c", 0, 0, 0.5], ["As", "4i", 0.3687, 0, 0.6878], ["O", "4i", 0.2176, 0, 0.5252], ["O", "4i", 0.3178, 0, 0.8915], ["O", "8j", -0.0062, 0.2377, 0.668]], "relaxed_in": "r²SCAN", "starting_structure": "a calculated one from the Open Quantum Materials Database"}, "values": {"band_gap_eV": 5.63, "gap_type": "indirect", "valence_top_at": "zone-boundary point k = (1, 0, 0)", "conduction_bottom_at": "Γ", "least_direct_gap_eV": 5.76, "least_direct_gap_at": "Γ", "band_gap_with_spin_orbit_eV": 5.63}, "ground_state": {"method": "r²SCAN", "program": "dft", "energy_above_hull_meV_per_atom": 42, "band_gap_eV": 4.38, "magnetic_order": "none"}, "notes_on_the_results": {"notes": ["Spin–orbit coupling doesn't change the gap in r²SCAN on this structure, and so is taken not to change HSE06's."]}, "run_times": {"this_property": ["HSE06 single point with band energies (12 atoms, 36 k-points, bands at 3 k-points): 11 s on 16 vCPUs (AMD EPYC).", "r²SCAN+SOC single point with band energies (12 atoms, 64 k-points, with a search for the band edges over many further k-points): 13 s on 16 vCPUs (AMD EPYC).", "Together these used 6.4 vCPU-minutes.", "Of these, the runs added for a study of the band edges with spin–orbit coupling (methods run: r²SCAN+SOC) used 3.5 vCPU-minutes.", "A calculation may also rest on runs that weren't added for it."]}}